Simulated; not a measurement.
{"formula": "LaMg2VN4", "space_group": "Pmn2_1", "property": "band gap", "method": {"name": "HSE06, without phonons or spin–orbit coupling, but for the values that name the coupling", "program": "dft", "known_error": "In our tests on 150 semiconductors to which it gave 1 to 4 eV, HSE06 missed the measured gap by 0.3 eV on average, and was up to about 1 eV too narrow in ionic ones."}, "notes": ["HSE06's band edges were sought on its k-mesh, at points where the ground state's bands lie at or near their edges, and where its own levels pointed to a narrower gap. So a place that symmetry doesn't fix is usually taken from those bands, and is only rough.", "Coordinates of k are in the reciprocal axes of the conventional cell."], "values": {"band_gap_eV": 3.5, "gap_type": "indirect", "valence_top_at": "zone-boundary point k = (0, 0.5, 0)", "conduction_bottom_at": "near k = (0.4, 0.5, 0.01)", "least_direct_gap_eV": 3.53, "least_direct_gap_at": "zone-boundary point k = (0, 0.5, 0)", "band_gap_with_spin_orbit_eV": 3.48}, "structure": {"cell": {"a": 7.1, "b": 5.826, "c": 5.427}, "sites": [["La", "2a", 0, 0.1499, 0], ["Mg", "4b", 0.2454, 0.3397, 0.485], ["V", "2a", 0, 0.8051, 0.4786], ["N", "2a", 0, 0.1201, 0.5212], ["N", "2a", 0, 0.7665, 0.1488], ["N", "4b", 0.2074, 0.6729, 0.6067]], "relaxed_in": "r²SCAN", "starting_structure": "a calculated one from the Alexandria database"}, "ground_state": {"method": "r²SCAN", "program": "dft", "energy_above_hull_meV_per_atom": 0, "band_gap_eV": 2.74, "magnetic_order": "none"}, "notes_on_the_results": {"notes": ["The gap with spin–orbit coupling is HSE06's, less the 0.02 eV that the coupling takes from the gap in r²SCAN on this structure."]}, "run_times": {"this_property": ["HSE06 single point with band energies (16 atoms, 54 k-points, bands at 9 k-points): 49 s on 16 vCPUs (AMD EPYC).", "r²SCAN+SOC single point with band energies (16 atoms, 48 k-points, with a search for the band edges over many further k-points): 39 s on 16 vCPUs (AMD EPYC).", "Together these used 23 vCPU-minutes.", "Of these, the runs added for a study of the band edges with spin–orbit coupling (methods run: r²SCAN+SOC) used 10 vCPU-minutes.", "A calculation may also rest on runs that weren't added for it."]}}